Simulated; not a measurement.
{"formula": "Ba3Ag2Zn3", "space_group": "Cmcm", "property": "electric field gradients and quadrupole couplings", "method": {"name": "r²SCAN", "program": "dft", "known_error": "In our tests on 74 crystals, 83 quadrupole couplings of various elements lay typically 10% from the measured ones, and within 25% four times in five, though small ones can be far off."}, "notes": ["The gradients are for atoms at rest. Vzz is the tensor's principal value of largest size. A coupling is the size of eQVzz/h, for the isotope's tabulated quadrupole moment Q (Stone, IAEA, INDC(NDS)-0833, 2021). A site's number counts its element's sites in the structure's order."], "caution": "Some of these results are doubtful; see the notes after them.", "structure": {"cell": {"a": 4.724, "b": 12.067, "c": 17.293}, "sites": [["Ba", "4c", 0, 0.0722, 0.25], ["Ba", "8f", 0, 0.3603, 0.0929], ["Ag", "8f", 0, 0.35, 0.6134], ["Zn", "4c", 0, 0.7745, 0.25], ["Zn", "8f", 0, 0.076, 0.0522]], "relaxed_in": "r²SCAN", "starting_structure": "a calculated one from the Alexandria database"}, "values": {"sites": {"Ba1": {"Vzz_1e21_V_per_m2": -4.88, "asymmetry": 0.82, "isotope": "137Ba", "quadrupole_coupling_size_MHz": 27.8, "highest_NQR_line_MHz": 15.4}, "Ba2": {"Vzz_1e21_V_per_m2": -4.79, "asymmetry": 0.4, "isotope": "137Ba", "quadrupole_coupling_size_MHz": 27.3, "highest_NQR_line_MHz": 14.0}, "Ag": {"Vzz_1e21_V_per_m2": 9.84, "asymmetry": 0.24}, "Zn1": {"Vzz_1e21_V_per_m2": -3.58, "asymmetry": 0.59, "Vzz_axis": "along c", "isotope": "67Zn", "quadrupole_coupling_size_MHz": 10.6, "highest_NQR_line_MHz": 2.99}, "Zn2": {"Vzz_1e21_V_per_m2": 5.3, "asymmetry": 0.21, "Vzz_axis": "at 88° to its shortest bond (to Zn)", "isotope": "67Zn", "quadrupole_coupling_size_MHz": 15.6, "highest_NQR_line_MHz": 4.65}}}, "ground_state": {"method": "r²SCAN", "program": "dft", "energy_above_hull_meV_per_atom": 33, "magnetic_order": "none"}, "notes_on_the_results": {"notes": ["At Ba1, Ba2 and Ag, a coarser mesh of k-points may change the gradient by up to a quarter, or by 0.04 × 10²¹ V/m² where it is small.", "Where the asymmetry is near 1, Vzz's sign and axis say little."]}, "run_times": {"this_property": ["r²SCAN single point with electric field gradients, 2 runs (16 atoms): 22 s (480 k-points) and 23 s (192 k-points) on 16 vCPUs (AMD EPYC)."]}}